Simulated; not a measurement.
{"material": "amorphous Ga₂O₃ on InGaAs₂", "family": "amorphous insulators on silicon, germanium and other cubic channels", "design": {"channel": "InGaAs2", "host": "Ga", "guest": null, "share": 0.2, "nitrogen": 0}, "what": "one periodic stack of amorphous Ga₂O₃ and InGaAs₂(001), with two interfaces", "formula": "Ga92In24As40O114", "method": "A stack is periodic, with two abrupt interfaces on InGaAs₂(001), and has no native oxide, interlayer, hydrogen or fixed charge. Both of the channel's faces end in Ga and In. The insulator has just enough extra anions to take the electrons of the faces' cut bonds. The channel is an unstrained, ordered cell of eight atoms, and not a random alloy. The insulator was melted and quenched between the faces by the learned potential PET-MAD, with every mass set to 25 u, under restraints that keep the channel whole, its back bonds free of anions, the anions apart and the film unpolarised. Then r²SCAN relaxed it for up to about eight steps at one k-point, with the channel's inner planes held, and lined up the two sides by the potentials at their atoms. The insulator's edges are medians over 6 cells of the glass alone, which PET-MAD quenched and r²SCAN relaxed. They are from PBE0 with 1/ε∞ of exact exchange, in one snapshot of PET-MAD's zero-point and 300 K vibrations. The channel's edges are HSE06's at r²SCAN's lattice, with the valence edge raised as spin–orbit coupling raises r²SCAN's. The code is our DFT code, but for the channel's lattice and spin–orbit shift and the glass's ε∞, which are VASP's.", "check_against_measurements": {"summary": "This method failed its check, against internal photoemission from one group on 12 channels and photoemission from seven groups on silicon. Between channels, a change in the insulator's conduction edge over the channel's valence edge was 0.68 eV off (root mean square), where 0.5 was allowed and predicting no change gives 0.70. A change of insulator was 0.69 eV off for electrons, against 0.64, and 0.87 for holes, against 0.92. Without silica, both were about twice as far off as predicting no change. Against internal photoemission, the conduction edges of insulators other than silica lay 0.5 eV too low on silicon, on average, and 0.5 eV too high on germanium. Barriers for holes were 0.7 eV too high on average, and Al₂O₃'s and HfO₂'s on silicon 0.9 to 2.3 eV too high. Nine of the alloy channels weren't compared, SiGe among them. The channel's gap, which the barrier for electrons subtracts, is unchecked, as are the density, the permittivity and the bonds.", "properties": {}}, "caveats": ["The potential feels no long-range field, and it sets where the ions near the interface end up, and so the interface's dipole. Melting eight pairs again in r²SCAN moved their mean barriers by up to 0.7 eV, and the standard errors leave that out.", "A stack has a gap if r²SCAN gives it over 0.3 eV at its one k-point. The others are averaged in, and the mean is unsound if they are the majority.", "By our own rule, a cell is partly crystallised if its cations' strongest Bragg peak is over half a perfect crystal's. Glassy ones have 0.15 to 0.4 of it, and some lie between.", "The hybrid's gaps of these glasses can miss those of real films by about 2 eV either way. Silica's is 9.9 eV against a measured 8.9 (Afanas'ev and Stesmans, 2000)."], "this_stack": {"electron_barrier_ev": 0.995, "hole_barrier_ev": 3.17, "r2scan_gap_at_one_k_point_ev": 1.248}, "mean_of_all_stacks": {"electron_barrier_ev": 0.755, "hole_barrier_ev": 3.411, "percent_with_a_gap": 100.0}, "partly_crystallised": false, "strongest_bragg_peak_of_the_cations": 0.153, "mean_atom_of_the_channel_faces": {"bonds_to_insulator_anions": 2.25, "bonds_to_insulator_cations": 0.438, "bonds_along_the_face": 0.0, "share_with_under_four_bonds": 0.0}, "largest_force_left_ev_angstrom": 0.081, "quench_ps": 14.7, "structure_from_learned_potential": {"lattice_angstrom": [[11.782, 0.0, 0.0], [0.0, 11.782, 0.0], [0.0, 0.0, 33.798]], "sites_fractional": [["Ga", 0.0354, 0.0183, 0.4374], ["In", 0.2914, 0.2923, 0.4273], ["Ga", 0.9772, 0.4999, 0.4278], ["In", 0.2513, 0.7811, 0.4295], ["Ga", 0.491, 0.9836, 0.4289], ["In", 0.7461, 0.2867, 0.4328], ["Ga", 0.5084, 0.5218, 0.4349], ["In", 0.7058, 0.7418, 0.4538], ["As", 0.1171, 0.3805, 0.3913], ["As", 0.3996, 0.136, 0.3866], ["As", 0.1126, 0.891, 0.386], ["As", 0.3821, 0.6373, 0.3928], ["As", 0.6141, 0.3957, 0.3867], ["As", 0.8889, 0.1358, 0.3989], ["As", 0.6256, 0.8669, 0.3944], ["As", 0.8735, 0.6486, 0.3946], ["Ga", 0.0007, 0.2492, 0.3494], ["In", 0.259, 0.0106, 0.3467], ["Ga", 0.997, 0.7514, 0.3483], ["In", 0.2533, 0.5067, 0.3482], ["Ga", 0.5101, 0.2595, 0.3453], ["In", 0.7591, 0.0063, 0.3516], ["Ga", 0.5026, 0.7522, 0.3484], ["In", 0.7621, 0.5134, 0.3476], ["As", 0.1151, 0.125, 0.305], ["As", 0.385, 0.375, 0.305], ["As", 0.1151, 0.625, 0.305], ["As", 0.385, 0.875, 0.305], ["As", 0.6151, 0.125, 0.305], ["As", 0.885, 0.375, 0.305], ["As", 0.6151, 0.625, 0.305], ["As", 0.885, 0.875, 0.305], ["Ga", 0.0, 0.0, 0.2614], ["In", 0.25, 0.25, 0.2614], ["Ga", 0.0, 0.5, 0.2614], ["In", 0.25, 0.75, 0.2614], ["Ga", 0.5, 0.0, 0.2614], ["In", 0.75, 0.25, 0.2614], ["Ga", 0.5, 0.5, 0.2614], ["In", 0.75, 0.75, 0.2614], ["As", 0.1151, 0.375, 0.2179], ["As", 0.385, 0.125, 0.2179], ["As", 0.1151, 0.875, 0.2179], ["As", 0.385, 0.625, 0.2179], ["As", 0.6151, 0.375, 0.2179], ["As", 0.885, 0.125, 0.2179], ["As", 0.6151, 0.875, 0.2179], ["As", 0.885, 0.625, 0.2179], ["Ga", 0.0, 0.25, 0.1743], ["In", 0.25, 0.0, 0.1743], ["Ga", 0.0, 0.75, 0.1743], ["In", 0.25, 0.5, 0.1743], ["Ga", 0.5, 0.25, 0.1743], ["In", 0.75, 0.0, 0.1743], ["Ga", 0.5, 0.75, 0.1743], ["In", 0.75, 0.5, 0.1743], ["As", 0.1151, 0.125, 0.1307], ["As", 0.385, 0.375, 0.1307], ["As", 0.1151, 0.625, 0.1307], ["As", 0.385, 0.875, 0.1307], ["As", 0.6151, 0.125, 0.1307], ["As", 0.885, 0.375, 0.1307], ["As", 0.6151, 0.625, 0.1307], ["As", 0.885, 0.875, 0.1307], ["Ga", 0.9994, 0.9982, 0.0869], ["In", 0.2463, 0.2537, 0.0858], ["Ga", 0.9977, 0.5042, 0.0858], ["In", 0.2562, 0.7433, 0.0854], ["Ga", 0.4986, 0.0017, 0.089], ["In", 0.7549, 0.2477, 0.087], ["Ga", 0.5021, 0.5012, 0.088], ["In", 0.7533, 0.7491, 0.0834], ["As", 0.1207, 0.3896, 0.0422], ["As", 0.3838, 0.122, 0.044], ["As", 0.1134, 0.8726, 0.0447], ["As", 0.3942, 0.6175, 0.0426], ["As", 0.628, 0.3848, 0.0464], ["As", 0.8868, 0.1232, 0.041], ["As", 0.6161, 0.8921, 0.0439], ["As", 0.8842, 0.6169, 0.0362], ["Ga", 0.0025, 0.2611, 0.0033], ["In", 0.272, 0.9721, 0.0024], ["Ga", 0.0206, 0.737, 0.9971], ["In", 0.2541, 0.4995, 0.9906], ["Ga", 0.5019, 0.2609, 0.0089], ["In", 0.713, 0.0461, 0.9976], ["Ga", 0.5094, 0.7575, 0.0022], ["In", 0.7634, 0.4715, 0.9879], ["O", 0.5688, 0.749, 0.5924], ["O", 0.8883, 0.3402, 0.9765], ["O", 0.3083, 0.0684, 0.809], ["Ga", 0.9883, 0.1317, 0.7689], ["O", 0.4324, 0.813, 0.6544], ["O", 0.1561, 0.6744, 0.9771], ["Ga", 0.1176, 0.1637, 0.5145], ["O", 0.8499, 0.7244, 0.4886], ["Ga", 0.9933, 0.8003, 0.4914], ["Ga", 0.7539, 0.46, 0.7389], ["Ga", 0.3428, 0.6443, 0.8106], ["O", 0.2763, 0.5456, 0.8462], ["Ga", 0.4422, 0.3193, 0.8627], ["O", 0.6284, 0.8352, 0.5058], ["O", 0.1552, 0.0942, 0.4666], ["O", 0.4918, 0.9492, 0.569], ["Ga", 0.8553, 0.6599, 0.5393], ["O", 0.4577, 0.4065, 0.8168], ["Ga", 0.946, 0.8217, 0.9012], ["O", 0.2915, 0.3123, 0.7598], ["O", 0.2723, 0.7838, 0.8163], ["Ga", 0.4729, 0.1755, 0.64], ["Ga", 0.5756, 0.8042, 0.788], ["O", 0.3397, 0.116, 0.614], ["O", 0.7609, 0.5238, 0.6221], ["O", 0.9418, 0.6548, 0.6867], ["Ga", 0.3549, 0.1313, 0.5599], ["Ga", 0.533, 0.0703, 0.7875], ["O", 0.283, 0.7135, 0.9011], ["O", 0.2119, 0.4856, 0.668], ["O", 0.968, 0.9862, 0.9108], ["Ga", 0.3212, 0.0504, 0.4789], ["Ga", 0.5265, 0.3338, 0.5783], ["O", 0.3269, 0.6688, 0.6949], ["O", 0.2704, 0.805, 0.5928], ["O", 0.3766, 0.5775, 0.9519], ["Ga", 0.1272, 0.0124, 0.9108], ["O", 0.3154, 0.5399, 0.772], ["Ga", 0.8283, 0.0604, 0.9042], ["O", 0.1754, 0.9449, 0.865], ["Ga", 0.0852, 0.5792, 0.676], ["O", 0.9537, 0.9235, 0.6384], ["Ga", 0.8037, 0.4695, 0.8182], ["O", 0.9859, 0.4628, 0.6561], ["Ga", 0.818, 0.8518, 0.6253], ["Ga", 0.9499, 0.7545, 0.7307], ["O", 0.4803, 0.2156, 0.5421], ["O", 0.7299, 0.102, 0.698], ["Ga", 0.4126, 0.7923, 0.7083], ["O", 0.9237, 0.3293, 0.5931], ["Ga", 0.6974, 0.6641, 0.6042], ["O", 0.6953, 0.9444, 0.6142], ["O", 0.5178, 0.0232, 0.6584], ["O", 0.9941, 0.7074, 0.778], ["O", 0.4566, 0.1322, 0.7452], ["Ga", 0.3715, 0.5667, 0.5548], ["O", 0.0267, 0.0941, 0.5488], ["O", 0.345, 0.9282, 0.445], ["O", 0.6272, 0.9882, 0.7493], ["O", 0.673, 0.4613, 0.7838], ["O", 0.5309, 0.2241, 0.8902], ["O", 0.8507, 0.1205, 0.6073], ["Ga", 0.2821, 0.4112, 0.8073], ["O", 0.4834, 0.9229, 0.8045], ["Ga", 0.1946, 0.7935, 0.8655], ["Ga", 0.8183, 0.9311, 0.8181], ["O", 0.3805, 0.8314, 0.9809], ["O", 0.785, 0.2129, 0.9156], ["O", 0.5561, 0.7652, 0.7324], ["O", 0.7305, 0.5815, 0.7059], ["O", 0.7189, 0.8217, 0.8031], ["Ga", 0.3269, 0.9224, 0.7969], ["O", 0.8866, 0.5013, 0.5415], ["O", 0.0429, 0.2877, 0.7419], ["Ga", 0.6959, 0.2361, 0.5244], ["O", 0.2087, 0.4324, 0.9306], ["Ga", 0.362, 0.8595, 0.5565], ["Ga", 0.5847, 0.9782, 0.5229], ["Ga", 0.7631, 0.1962, 0.8173], ["O", 0.8915, 0.9938, 0.7729], ["O", 0.7904, 0.7442, 0.9008], ["O", 0.1788, 0.9784, 0.6659], ["O", 0.8871, 0.4733, 0.7691], ["O", 0.2402, 0.2257, 0.5431], ["Ga", 0.6303, 0.2528, 0.9286], ["Ga", 0.7787, 0.9854, 0.734], ["Ga", 0.5624, 0.5192, 0.8187], ["O", 0.4233, 0.3307, 0.6187], ["O", 0.9616, 0.938, 0.4743], ["O", 0.0359, 0.5187, 0.4782], ["Ga", 0.0493, 0.3487, 0.6263], ["O", 0.3066, 0.0001, 0.5311], ["O", 0.5924, 0.6131, 0.4663], ["Ga", 0.5761, 0.7157, 0.5363], ["O", 0.0136, 0.3236, 0.893], ["O", 0.8414, 0.2064, 0.768], ["Ga", 0.2847, 0.5279, 0.7184], ["Ga", 0.1474, 0.289, 0.9233], ["O", 0.6914, 0.0851, 0.5417], ["O", 0.2898, 0.2898, 0.8458], ["O", 0.1768, 0.3908, 0.6007], ["O", 0.6027, 0.174, 0.9759], ["O", 0.4116, 0.4103, 0.4558], ["Ga", 0.7545, 0.8048, 0.95], ["O", 0.5973, 0.1999, 0.6084], ["O", 0.0759, 0.1866, 0.6342], ["O", 0.364, 0.5748, 0.6102], ["Ga", 0.6989, 0.0911, 0.5987], ["Ga", 0.3408, 0.442, 0.6429], ["Ga", 0.1187, 0.6152, 0.5093], ["Ga", 0.0848, 0.8474, 0.6559], ["Ga", 0.8821, 0.3439, 0.9217], ["O", 0.8865, 0.579, 0.8459], ["O", 0.7946, 0.3683, 0.6976], ["Ga", 0.9545, 0.0855, 0.6474], ["O", 0.7459, 0.9674, 0.941], ["O", 0.6931, 0.6166, 0.5486], ["O", 0.8003, 0.0644, 0.849], ["O", 0.1029, 0.4147, 0.8099], ["Ga", 0.1834, 0.2254, 0.7352], ["O", 0.0642, 0.8486, 0.7115], ["O", 0.508, 0.0365, 0.4801], ["O", 0.8721, 0.3993, 0.4523], ["O", 0.5254, 0.2361, 0.6867], ["Ga", 0.3013, 0.5411, 0.9006], ["O", 0.8512, 0.2587, 0.5195], ["Ga", 0.2169, 0.1239, 0.6477], ["Ga", 0.0124, 0.3147, 0.8381], ["O", 0.1851, 0.1531, 0.8957], ["O", 0.1319, 0.0781, 0.7488], ["Ga", 0.4767, 0.4518, 0.9471], ["O", 0.1948, 0.9201, 0.9489], ["O", 0.6209, 0.2815, 0.4802], ["Ga", 0.8266, 0.2221, 0.7121], ["O", 0.8349, 0.7408, 0.588], ["O", 0.1434, 0.7402, 0.4761], ["Ga", 0.4627, 0.3111, 0.4961], ["Ga", 0.1787, 0.9524, 0.7217], ["Ga", 0.9228, 0.1933, 0.5642], ["O", 0.0957, 0.2058, 0.9651], ["O", 0.637, 0.7258, 0.9708], ["O", 0.2716, 0.2053, 0.6902], ["O", 0.016, 0.7071, 0.5363], ["O", 0.8097, 0.833, 0.7203], ["Ga", 0.2639, 0.7654, 0.9518], ["O", 0.3984, 0.4278, 0.6977], ["O", 0.6141, 0.1803, 0.8109], ["O", 0.06, 0.1729, 0.8197], ["Ga", 0.5408, 0.8906, 0.6229], ["O", 0.6789, 0.5174, 0.8559], ["O", 0.4523, 0.4352, 0.5408], ["O", 0.1448, 0.7081, 0.647], ["Ga", 0.0391, 0.4405, 0.76], ["O", 0.3509, 0.2059, 0.4762], ["O", 0.2299, 0.5237, 0.5316], ["O", 0.9421, 0.1215, 0.6991], ["O", 0.5023, 0.6661, 0.8093], ["O", 0.7146, 0.7545, 0.6525], ["Ga", 0.6927, 0.7341, 0.7056], ["O", 0.8283, 0.4929, 0.926], ["O", 0.6269, 0.4037, 0.9485], ["O", 0.4341, 0.4477, 0.895], ["Ga", 0.4079, 0.2795, 0.7207], ["Ga", 0.8456, 0.5287, 0.6691], ["O", 0.9213, 0.7933, 0.9577], ["O", 0.4039, 0.3549, 0.9818], ["Ga", 0.1865, 0.3746, 0.5483], ["Ga", 0.9636, 0.7065, 0.8289], ["O", 0.3161, 0.8915, 0.74], ["O", 0.4157, 0.7092, 0.5326], ["O", 0.1177, 0.5415, 0.7299], ["Ga", 0.569, 0.0884, 0.7064], ["O", 0.9175, 0.8496, 0.8463], ["O", 0.6776, 0.3541, 0.5618], ["Ga", 0.3101, 0.7115, 0.6354], ["Ga", 0.7815, 0.5935, 0.8881], ["O", 0.848, 0.3241, 0.837], ["Ga", 0.2144, 0.1458, 0.8408], ["Ga", 0.9373, 0.399, 0.5027], ["O", 0.0714, 0.3209, 0.5147], ["Ga", 0.8042, 0.4293, 0.5807], ["O", 0.0561, 0.7224, 0.8762]]}, "structure_after_r2scan": {"lattice_angstrom": [[11.782, 0.0, 0.0], [0.0, 11.782, 0.0], [0.0, 0.0, 33.798]], "sites_fractional": [["Ga", 0.0268, 0.0038, 0.4387], ["In", 0.2865, 0.2848, 0.4287], ["Ga", 0.9706, 0.4904, 0.4296], ["In", 0.2452, 0.7707, 0.4305], ["Ga", 0.4851, 0.9778, 0.4297], ["In", 0.74, 0.2767, 0.4337], ["Ga", 0.5008, 0.5152, 0.4391], ["In", 0.7009, 0.736, 0.4547], ["As", 0.1128, 0.3745, 0.3927], ["As", 0.3969, 0.132, 0.3874], ["As", 0.108, 0.8827, 0.3866], ["As", 0.3811, 0.6312, 0.3943], ["As", 0.6095, 0.3931, 0.389], ["As", 0.8864, 0.1298, 0.4], ["As", 0.6213, 0.8621, 0.3953], ["As", 0.871, 0.6438, 0.3965], ["Ga", 0.9977, 0.2456, 0.3496], ["In", 0.2542, 0.0055, 0.3477], ["Ga", 0.9927, 0.7462, 0.3483], ["In", 0.2491, 0.5016, 0.349], ["Ga", 0.5074, 0.2572, 0.346], ["In", 0.756, 0.0025, 0.3521], ["Ga", 0.4997, 0.7489, 0.3488], ["In", 0.7585, 0.5099, 0.3486], ["As", 0.1151, 0.125, 0.305], ["As", 0.385, 0.375, 0.305], ["As", 0.1151, 0.625, 0.305], ["As", 0.385, 0.875, 0.305], ["As", 0.6151, 0.125, 0.305], ["As", 0.885, 0.375, 0.305], ["As", 0.6151, 0.625, 0.305], ["As", 0.885, 0.875, 0.305], ["Ga", 0.0, 0.0, 0.2614], ["In", 0.25, 0.25, 0.2614], ["Ga", 0.0, 0.5, 0.2614], ["In", 0.25, 0.75, 0.2614], ["Ga", 0.5, 0.0, 0.2614], ["In", 0.75, 0.25, 0.2614], ["Ga", 0.5, 0.5, 0.2614], ["In", 0.75, 0.75, 0.2614], ["As", 0.1151, 0.375, 0.2179], ["As", 0.385, 0.125, 0.2179], ["As", 0.1151, 0.875, 0.2179], ["As", 0.385, 0.625, 0.2179], ["As", 0.6151, 0.375, 0.2179], ["As", 0.885, 0.125, 0.2179], ["As", 0.6151, 0.875, 0.2179], ["As", 0.885, 0.625, 0.2179], ["Ga", 0.0, 0.25, 0.1743], ["In", 0.25, 0.0, 0.1743], ["Ga", 0.0, 0.75, 0.1743], ["In", 0.25, 0.5, 0.1743], ["Ga", 0.5, 0.25, 0.1743], ["In", 0.75, 0.0, 0.1743], ["Ga", 0.5, 0.75, 0.1743], ["In", 0.75, 0.5, 0.1743], ["As", 0.1151, 0.125, 0.1307], ["As", 0.385, 0.375, 0.1307], ["As", 0.1151, 0.625, 0.1307], ["As", 0.385, 0.875, 0.1307], ["As", 0.6151, 0.125, 0.1307], ["As", 0.885, 0.375, 0.1307], ["As", 0.6151, 0.625, 0.1307], ["As", 0.885, 0.875, 0.1307], ["Ga", 0.0002, 0.9963, 0.0872], ["In", 0.247, 0.2517, 0.0862], ["Ga", 0.9975, 0.5027, 0.0863], ["In", 0.2552, 0.7431, 0.0858], ["Ga", 0.4987, 0.0004, 0.0892], ["In", 0.756, 0.2458, 0.0872], ["Ga", 0.5022, 0.4999, 0.0882], ["In", 0.7548, 0.7463, 0.0839], ["As", 0.1171, 0.3838, 0.0434], ["As", 0.3797, 0.1153, 0.0443], ["As", 0.111, 0.8689, 0.0446], ["As", 0.3887, 0.6117, 0.0432], ["As", 0.625, 0.3803, 0.0469], ["As", 0.8832, 0.1151, 0.0417], ["As", 0.6136, 0.8846, 0.0449], ["As", 0.8813, 0.6109, 0.037], ["Ga", 0.9985, 0.2533, 0.0053], ["In", 0.2709, 0.9638, 0.0019], ["Ga", 0.0187, 0.7291, 0.9985], ["In", 0.2497, 0.4887, 0.9917], ["Ga", 0.4987, 0.2537, 0.0105], ["In", 0.7095, 0.0367, 0.9987], ["Ga", 0.5056, 0.7487, 0.0038], ["In", 0.7587, 0.4636, 0.9889], ["O", 0.5592, 0.7282, 0.5906], ["O", 0.8829, 0.3307, 0.9786], ["O", 0.2988, 0.0489, 0.8108], ["Ga", 0.9775, 0.1114, 0.7713], ["O", 0.4252, 0.7897, 0.6554], ["O", 0.1531, 0.6638, 0.9789], ["Ga", 0.1097, 0.1441, 0.5165], ["O", 0.8431, 0.7074, 0.4897], ["Ga", 0.9868, 0.783, 0.4922], ["Ga", 0.7455, 0.4414, 0.7409], ["Ga", 0.3308, 0.6251, 0.8109], ["O", 0.2672, 0.5273, 0.8472], ["Ga", 0.4328, 0.3018, 0.8644], ["O", 0.6224, 0.819, 0.5073], ["O", 0.1472, 0.0754, 0.469], ["O", 0.4824, 0.932, 0.5704], ["Ga", 0.8486, 0.6407, 0.5402], ["O", 0.4487, 0.3875, 0.8182], ["Ga", 0.9377, 0.8062, 0.9025], ["O", 0.2813, 0.2886, 0.7619], ["O", 0.2619, 0.7654, 0.8172], ["Ga", 0.4645, 0.1522, 0.6414], ["Ga", 0.5655, 0.7842, 0.7891], ["O", 0.3307, 0.0945, 0.6155], ["O", 0.7514, 0.5044, 0.6228], ["O", 0.9306, 0.633, 0.6882], ["Ga", 0.3487, 0.1081, 0.5613], ["Ga", 0.5239, 0.0497, 0.789], ["O", 0.2744, 0.6984, 0.9019], ["O", 0.1999, 0.4673, 0.6688], ["O", 0.9598, 0.9715, 0.9119], ["Ga", 0.3125, 0.036, 0.4798], ["Ga", 0.5184, 0.3125, 0.5802], ["O", 0.3161, 0.6484, 0.6964], ["O", 0.2653, 0.7851, 0.5943], ["O", 0.371, 0.5657, 0.9522], ["Ga", 0.1183, 0.9968, 0.912], ["O", 0.3041, 0.5187, 0.7729], ["Ga", 0.8203, 0.0455, 0.9055], ["O", 0.1652, 0.9291, 0.866], ["Ga", 0.0735, 0.5587, 0.6772], ["O", 0.9424, 0.9031, 0.6401], ["Ga", 0.7939, 0.4523, 0.8202], ["O", 0.9753, 0.441, 0.6575], ["Ga", 0.808, 0.8304, 0.6258], ["Ga", 0.9388, 0.7335, 0.7319], ["O", 0.4714, 0.1969, 0.5436], ["O", 0.7196, 0.0816, 0.7001], ["Ga", 0.4027, 0.7715, 0.7092], ["O", 0.9162, 0.3099, 0.5945], ["Ga", 0.6862, 0.6443, 0.6036], ["O", 0.6865, 0.9234, 0.6148], ["O", 0.5102, 0.9997, 0.6597], ["O", 0.9829, 0.6898, 0.7795], ["O", 0.4466, 0.1097, 0.7467], ["Ga", 0.3634, 0.548, 0.5567], ["O", 0.0175, 0.0745, 0.5505], ["O", 0.3392, 0.9189, 0.4444], ["O", 0.6186, 0.9667, 0.7513], ["O", 0.6639, 0.4443, 0.7856], ["O", 0.5227, 0.2091, 0.8925], ["O", 0.8411, 0.1024, 0.6087], ["Ga", 0.2733, 0.3907, 0.8085], ["O", 0.4725, 0.9023, 0.8054], ["Ga", 0.1859, 0.7777, 0.8665], ["Ga", 0.8063, 0.9127, 0.8196], ["O", 0.3769, 0.8217, 0.9815], ["O", 0.7788, 0.198, 0.9178], ["O", 0.5458, 0.7449, 0.7336], ["O", 0.7209, 0.5614, 0.7074], ["O", 0.7071, 0.8014, 0.8062], ["Ga", 0.3168, 0.9038, 0.7975], ["O", 0.8812, 0.4824, 0.5431], ["O", 0.0331, 0.2655, 0.744], ["Ga", 0.6884, 0.2176, 0.5252], ["O", 0.2011, 0.4193, 0.9316], ["Ga", 0.3558, 0.8378, 0.5571], ["Ga", 0.5762, 0.9602, 0.5242], ["Ga", 0.7531, 0.1782, 0.8188], ["O", 0.8804, 0.9738, 0.7745], ["O", 0.7824, 0.7289, 0.9029], ["O", 0.1684, 0.957, 0.6671], ["O", 0.8781, 0.454, 0.7711], ["O", 0.2324, 0.2031, 0.5456], ["Ga", 0.6239, 0.2401, 0.9302], ["Ga", 0.7694, 0.9643, 0.735], ["Ga", 0.5522, 0.5012, 0.8203], ["O", 0.4154, 0.3089, 0.6206], ["O", 0.9517, 0.9195, 0.4744], ["O", 0.0324, 0.5008, 0.4799], ["Ga", 0.0413, 0.328, 0.6278], ["O", 0.2995, 0.9789, 0.5317], ["O", 0.5801, 0.6108, 0.4727], ["Ga", 0.5681, 0.6867, 0.5311], ["O", 0.0055, 0.3085, 0.8947], ["O", 0.8314, 0.1871, 0.7697], ["Ga", 0.2737, 0.5067, 0.7191], ["Ga", 0.1405, 0.2755, 0.9245], ["O", 0.6836, 0.0667, 0.5428], ["O", 0.2811, 0.2707, 0.8474], ["O", 0.1733, 0.3653, 0.6033], ["O", 0.598, 0.1637, 0.978], ["O", 0.4068, 0.3996, 0.4587], ["Ga", 0.7495, 0.7919, 0.9519], ["O", 0.5883, 0.1777, 0.61], ["O", 0.0664, 0.1656, 0.636], ["O", 0.3536, 0.5533, 0.6119], ["Ga", 0.6903, 0.0701, 0.5995], ["Ga", 0.325, 0.4177, 0.6427], ["Ga", 0.1137, 0.5989, 0.5108], ["Ga", 0.074, 0.827, 0.6569], ["Ga", 0.8751, 0.3298, 0.9239], ["O", 0.877, 0.5627, 0.8475], ["O", 0.7856, 0.3485, 0.6998], ["Ga", 0.9439, 0.0654, 0.6485], ["O", 0.7394, 0.9537, 0.9426], ["O", 0.6873, 0.5953, 0.5486], ["O", 0.7902, 0.047, 0.8505], ["O", 0.0938, 0.3941, 0.8114], ["Ga", 0.1729, 0.2018, 0.7376], ["O", 0.0532, 0.8269, 0.7125], ["O", 0.4999, 0.0221, 0.4822], ["O", 0.8652, 0.3888, 0.4539], ["O", 0.5143, 0.2128, 0.6882], ["Ga", 0.2933, 0.5264, 0.9015], ["O", 0.8436, 0.2415, 0.5206], ["Ga", 0.2074, 0.1022, 0.6489], ["Ga", 0.0021, 0.296, 0.84], ["O", 0.1751, 0.1375, 0.8973], ["O", 0.1197, 0.0548, 0.751], ["Ga", 0.4705, 0.4396, 0.9478], ["O", 0.1898, 0.9066, 0.9495], ["O", 0.6133, 0.2651, 0.4815], ["Ga", 0.817, 0.2016, 0.7137], ["O", 0.827, 0.7187, 0.5893], ["O", 0.1373, 0.7239, 0.4772], ["Ga", 0.4558, 0.2934, 0.4975], ["Ga", 0.1668, 0.9308, 0.7229], ["Ga", 0.9136, 0.1743, 0.5653], ["O", 0.0915, 0.1959, 0.9674], ["O", 0.634, 0.7121, 0.9735], ["O", 0.2599, 0.181, 0.6923], ["O", 0.0089, 0.6896, 0.5373], ["O", 0.7984, 0.8112, 0.7219], ["Ga", 0.261, 0.7525, 0.9527], ["O", 0.3825, 0.4028, 0.6984], ["O", 0.6042, 0.1605, 0.8124], ["O", 0.0494, 0.1536, 0.8217], ["Ga", 0.5328, 0.8658, 0.623], ["O", 0.6687, 0.5024, 0.8576], ["O", 0.4451, 0.4169, 0.5432], ["O", 0.1342, 0.6879, 0.6482], ["Ga", 0.0294, 0.419, 0.7617], ["O", 0.3416, 0.1926, 0.4774], ["O", 0.2206, 0.5047, 0.5348], ["O", 0.9315, 0.1006, 0.7003], ["O", 0.491, 0.6471, 0.8101], ["O", 0.7018, 0.7344, 0.653], ["Ga", 0.6813, 0.7133, 0.706], ["O", 0.8208, 0.4788, 0.9271], ["O", 0.6199, 0.3908, 0.9498], ["O", 0.4255, 0.4315, 0.896], ["Ga", 0.3952, 0.256, 0.7216], ["Ga", 0.8341, 0.5069, 0.67], ["O", 0.9162, 0.7808, 0.959], ["O", 0.3983, 0.3469, 0.9839], ["Ga", 0.1817, 0.3535, 0.5502], ["Ga", 0.9538, 0.6903, 0.8305], ["O", 0.3051, 0.8707, 0.7408], ["O", 0.4053, 0.6885, 0.5328], ["O", 0.1068, 0.5197, 0.7312], ["Ga", 0.5587, 0.0655, 0.7079], ["O", 0.9069, 0.8332, 0.8478], ["O", 0.67, 0.3329, 0.5638], ["Ga", 0.3004, 0.6899, 0.6368], ["Ga", 0.7722, 0.5789, 0.8894], ["O", 0.8379, 0.306, 0.8386], ["Ga", 0.2047, 0.1265, 0.8424], ["Ga", 0.9326, 0.3821, 0.5038], ["O", 0.0642, 0.3017, 0.5173], ["Ga", 0.7965, 0.4101, 0.5815], ["O", 0.0474, 0.7071, 0.8774]]}, "definitions": "The barrier for holes is the channel's valence edge less the insulator's, and that for electrons is the insulator's conduction edge less the channel's. By our own rule, the glass's valence edge passes over one filled level for every 20 anions, which in oxides usually puts it 0.2 to 0.7 eV under the highest, and with nitrogen can put it further. Its conduction edge passes over up to as many empty levels that are spread over fewer than ten atoms.", "run_times": ["r²SCAN and HSE06 on the channel's crystal in our DFT code (8 atoms): 279 s on 16 vCPUs (AMD EPYC).", "melt, quench and vibrations of the glass with PET-MAD, 6 runs (125 atoms): 2,142 to 2,286 s each on 4 vCPUs (AMD EPYC).", "r²SCAN relaxation of the glass in our DFT code, 6 runs (125 atoms): 135 to 645 s each on 16 vCPUs (AMD EPYC, Intel Xeon).", "levels of the glass in our DFT code, once with HSE06 and twice with dielectric-dependent PBE0, 6 runs (125 atoms): 434 to 827 s each on 16 vCPUs (AMD EPYC).", "melt and quench of the insulator on the channel with PET-MAD, 10 runs (270 atoms): 715 to 1,886 s each on 16 vCPUs (AMD EPYC, Intel Xeon).", "r²SCAN relaxation of the stack in our DFT code, 10 runs (270 atoms): 262 to 925 s each on 16 vCPUs (AMD EPYC, Intel Xeon)."]}